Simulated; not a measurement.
{"formula": "Hf2VFeAl2", "space_group": "Amm2", "property": "magnetocrystalline anisotropy and orbital moments", "method": {"name": "r²SCAN with spin–orbit coupling, in the projected form, by second variation, summed by tetrahedra, without the spins' canting", "program": "dft", "known_error": "On 20 ferromagnetic metals in our tests, given their measured structures and orders, it had the measured easy direction for 16 and the anisotropy constant within a factor of two for 10, but another order can reverse its sign. r²SCAN has no unique form for spins that can tilt. On 60 random magnets with small cells, in the DFT code but with smearing, older PAW data and coarser k-meshes, the spin–orbit part in its multicollinear form, which we trust less, differed from the projected form's by a median of 21%, and had the other sign for 6."}, "notes": ["With so heavy an element, second variation can be a third off a self-consistent result.", "The anisotropy is for 0 K, and includes the dipolar energy. We haven't tested the orbital moments against measurements.", "The remaining notes are on the crystal's structure and ground state.", "r²SCAN puts the magnetic metals Cr, Fe and Co too low in energy beside many of their compounds, so one that has been made can seem unstable, most of all where that element is among its competing phases.", "r²SCAN can give a metal moments that are too large, or that the real one lacks, and can choose the wrong order."], "values": {"anisotropy_constant_MJ_per_m3": 1.42, "anisotropy_energy_meV_per_magnetic_atom": 0.43, "easy_axis": "b", "hard_axis": "c", "direction_is_clear_of_the_k_point_error": true, "spin_magnetisation_T": 0.19, "orbital_moments_μB": {"spins along b": {"Hf1": 0.01, "Hf2": -0.024, "V": -0.067, "Fe1": 0.045, "Fe2": 0.094}, "spins along a": {"Hf1": 0.009, "Hf2": -0.021, "V": -0.052, "Fe1": 0.044, "Fe2": 0.088}}}, "structure": {"cell": {"a": 8.45, "b": 5.226, "c": 8.88}, "sites": [["Hf", "4c", 0.183, 0, 0], ["Hf", "4c", 0.3138, 0, 0.333], ["V", "4d", 0, 0.2317, 0.2574], ["Fe", "2a", 0, 0, 0.4994], ["Fe", "2b", 0.5, 0, 0.8346], ["Al", "4c", 0.2471, 0, 0.669], ["Al", "4e", 0.5, 0.2431, 0.0771]], "relaxed_in": "r²SCAN", "starting_structure": "a calculated one, made by putting other elements into a structure from the Materials Project or the Crystallography Open Database and relaxing it with the learned potential PET-OMat"}, "ground_state": {"method": "r²SCAN", "program": "dft", "energy_above_hull_meV_per_atom": 54, "magnetic_order": "ferrimagnetic"}, "notes_on_the_results": {"notes": ["In the calculated order, spins are parallel out to 2.42 Å, and opposed in all of the Fe1–V pairs at 2.47 Å and in all at 2.69 Å. An element's sites are numbered as they come in the structure. The real crystal's pattern can be another.", "Spin–orbit coupling is added to the collinear state by second variation. In r²SCAN the spin moments within atomic spheres are Hf1 0.07, Hf2 −0.10, V 1.09, Fe1 −2.20, Fe2 2.51 μB. The magnetic atoms are taken to be those of V, Fe1 and Fe2.", "The easiest direction is b. Spins along a cost 0.43 meV per magnetic atom more, and along c, the hardest, 1.03. The barrier between the first two is K = 1.42 MJ/m³, to within about 0.06 from the k-points and how they are summed.", "In meV per magnetic atom, the energy along a less that along b is made of +0.399 from spin–orbit coupling in second variation with smearing, +0.036 from removing the smearing and −0.002 from the dipolar fields between the atoms (without a sample's shape). Half the change in each element's spin–orbit energy is Hf +0.437, V −0.041, Fe −0.019, Al −0.001. That splits what two elements cause together equally between them, and would add up to the first part if second order were exact.", "Orbital moments are means over a site's atoms, projected on orthogonalised (Löwdin) atomic orbitals, in second variation, and positive where parallel to the atom's spin.", "The anisotropy field 2|K|/M would be 18.5 T and the hardness 6.95, but no field, magnetic hardness or energy product is given as a value where μ₀M is under 0.2 T.", "The dipolar part is summed over the spin density of the run without spin–orbit coupling. It leaves out each atom's field on itself, taking an atom to be all the points that lie nearest to it.", "In its projected form, r²SCAN sees the spin density only along the direction that is being tested, so a tilt of the spins away from that direction has no exchange field. Symmetry lets the spins cant when they lie along some of these directions. The projected form leaves out the energy of that canting, which can exceed the whole anisotropy, and reverse its sign.", "The finest k-mesh has 4,860 points. The directions' energies are summed on it by tetrahedra, which have no smearing but converge more slowly with the k-mesh. The density, the spin and orbital moments and the elements' shares have a Gaussian smearing of 0.1 eV. The PAW data and the cutoff, of 561 eV, are the defaults of the DFT code."]}, "run_times": {"this_property": ["r²SCAN single point (12 atoms, 180 k-points, spin-polarised): 95 s on 8 vCPUs (Intel Xeon).", "NumPy and SciPy, dipolar sum over the spin density: 12 s on 8 vCPUs (Intel Xeon).", "r²SCAN single point with force-theorem magnetic anisotropy, continued from the converged state, 2 runs (12 atoms, 180 k-points, spin-polarised): 13 min (1,440-point k-mesh for the non-self-consistent bands) and 30 min (4,860-point k-mesh for the non-self-consistent bands) on 8 vCPUs (Intel Xeon).", "Together these used 6.0 vCPU-hours."]}}